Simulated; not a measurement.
{"formula": "SbSiTe3", "space_group": "R-3", "property": "point defect", "of": {"defect": "Te vacancy"}, "method": {"name": "DD-RSH-CAM supercell at one k-point, with the atoms held where r²SCAN+rVV10 left them after a search in PBEsol, and corrected for its size", "program": "VASP 6.6.1, with our DFT code for the band gap and the permittivities, and pydefect 0.10.1 for the correction", "known_error": "Seven anion vacancies' levels were 0.2 eV from measured ones on average."}, "notes": ["Charges from +2 to −4 were calculated, in a supercell of 50 atoms whose images lie 11.0 Å apart. There, at one mean-value k-point, away from Γ, VASP relaxed 16 defect structures with PBEsol, and then, with r²SCAN+rVV10, the best at each charge that the defect held. A relaxation stops, often at its first step in the second functional, once it is predicted to gain under 4 meV more in the first or 8 meV in the second, and that gain is counted. One that runs out of steps may have up to 50 meV left. The size correction (after Kumagai and Oba) uses a static permittivity of 11 to 45 by axis.", "VASP then ran DD-RSH-CAM on four of the defect's structures and on the perfect cell, with the atoms held. Those are the states that were stable in r²SCAN or might become so, and the hybrid hasn't tested any other charge. The valence-band top is the perfect cell's highest level, moved by r²SCAN's step from its k-point to the true top, and the gap of 0.9 eV is DD-RSH-CAM's by our DFT code. These values leave out spin–orbit coupling, which narrows the ground state's gap by 0.22 eV. DD-RSH-CAM's share of exact exchange falls from 100% at short range to 6% at long range, which is the inverse of the crystal's electronic permittivity, and is half way between at 0.4 Å.", "The remaining notes are on the crystal's structure and ground state.", "Without spin–orbit coupling, a narrow gap in r²SCAN+rVV10 of a compound of Sb, Te, Hg or Tl can be too wide as well as too narrow.", "With spin–orbit coupling a gap in r²SCAN+rVV10 is usually too narrow, so it needn't be nearer the real one than the gap without."], "caution": "Some of these results are doubtful; see the notes after them.", "structure": {"cell": {"a": 7.204, "c": 21.642}, "sites": [["Sb", "6c", 0, 0, 0.1666], ["Si", "6c", 0, 0, 0.4468], ["Te", "18f", -0.0001, 0.3321, 0.5904]], "relaxed_in": "r²SCAN+rVV10", "starting_structure": "a calculated one from the Open Quantum Materials Database"}, "values": {"host_band_gap_eV": 0.88}, "ground_state": {"method": "r²SCAN+rVV10", "program": "our DFT code", "energy_above_hull_meV_per_atom": 0, "magnetic_order": "none"}, "notes_on_the_results": {"notes": ["As the Fermi level rises through the gap, the defect's charge seems to go from 0 to −2, then −4. (0/−2) isn't settled: at a charge of −1, its hole might trap itself in so polar a crystal, and no distortion that would trap it was calculated. Whatever that state's energy, the charges 0 and −2 cross 0.16 eV above the valence-band top and 0.73 eV below the conduction-band bottom. The charge of 0 may not be stable at all, since the state at a charge of −1 may lie lower. (−2/−4) isn't settled: at a charge of −3, its hole might trap itself in so polar a crystal, and no distortion that would trap it was calculated. Whatever that state's energy, the charges −2 and −4 cross 0.64 eV above the valence-band top and 0.24 eV below the conduction-band bottom. The charge of −2 may not be stable at all, since the state at a charge of −3 may lie lower. No positive state was found to be stable in the gap (though the crossing (+1/0) lies only 0.09 eV inside the valence band).", "Counting from the valence-band top, the study from r²SCAN+rVV10's energies, in HSE06's gap of 0.9 eV, has (0/−2) unsettled at 0.16 eV; (−2/−4) unsettled at 0.58 eV. Not all of that study's levels are settled.", "At a charge of 0, its nearest Si (at first 2.52 Å away) moves about 0.5 Å inwards. At a charge of −2, one Sb atom nearby moves 2.4 Å, into the empty site, and then has 1 Si at 2.63 Å, 1 Te at 2.93 Å and 1 Sb at 2.99 Å. At a charge of −4, one Sb atom nearby moves 3.1 Å, into the empty site, and then has 1 Si at 2.51 Å and 1 Sb at 2.87 Å.", "At a charge of −2 it has in effect become Sb on Te's site beside a vacancy of Sb. No barrier to that change was calculated, so a plain vacancy may persist, with other levels. Only the nearest neighbours are listed, so longer bonds may be left out."]}, "run_times": {"this_property": ["Our DFT code, r²SCAN DFPT permittivity and Born charges with their ground state (10 atoms, 5×5×5 k-mesh, further k-points of its own for the field's response): 3.4 min on 4 vCPUs (AMD EPYC 9R45).", "Our DFT code, RPA@r²SCAN dielectric matrix at one q-point with its ground state (10 atoms, 4 k-points, 1,353 empty bands, 150 eV screening cutoff): 47 s on 16 vCPUs (Intel Xeon).", "Our DFT code, DD-RSH-CAM single point (10 atoms, 4×4×4 k-mesh): 79 s on 16 vCPUs (Intel Xeon 6975P-C).", "Our DFT code, DD-RSH-CAM's screened stand-in single point with band energies (10 atoms, 4×4×4 k-mesh, bands at 2 k-points): 75 s on 16 vCPUs (AMD EPYC).", "Our DFT code, r²SCAN single point, 2 runs (10 atoms): 11 s (32 k-points) and 14 s (5×5×5 k-mesh) on 4 vCPUs (Intel Xeon).", "Our DFT code, r²SCAN single point with band energies, 5 runs (10 atoms): from 12 s (4×4×4 k-mesh, bands at 4 k-points) to 41 s (81 k-points, bands at 90 k-points) on 4 vCPUs (Intel Xeon), summing to 1.7 min.", "Our DFT code, HSE06 single point with band energies (10 atoms, 4×4×4 k-mesh, bands at 2 k-points): 79 s on 16 vCPUs (AMD EPYC).", "Our DFT code, r²SCAN DFPT Γ-point phonons, permittivity and Born charges with their ground state (10 atoms, 5×5×5 k-mesh, further k-points of its own for the field's response): 8.8 min on 4 vCPUs (Intel Xeon 6975P-C).", "pydefect, finite-size charge corrections, 23 runs: 2 to 4 s each on 4 vCPUs (AMD EPYC), summing to 58 s.", "Its runs, timed or not, include those on the perfect crystal, and the semilocal search for the defect's structures."]}}